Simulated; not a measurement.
{"formula": "Ba2Zn", "space_group": "I4/mmm", "property": "surface energy and work function", "of": {"face": "(1 0 1)", "termination": "Ba, with Zn at 1.48 Å beneath it as cut"}, "method": {"name": "r²SCAN+rVV10 on a slab", "program": "dft", "known_error": "In our r²SCAN tests, work functions were 0.2 eV too low on average and up to 0.7 (37 faces of 16 crystals), and five elements' mean surface energies within 21% of measurement; compounds' are untested."}, "notes": ["The surface stress is rough: in our test on one face of a metal, it went from 0.8 to 1.9 N/m with the mesh and the thickness.", "Layers, chains or molecules can stay where the learned potential left them, with forces under the limit, so the outer atoms' moves are unsure.", "The slab is bare and stoichiometric. A learned potential (PET-OMat) chose its cut and starting positions, from which r²SCAN+rVV10 relaxed it. A reconstruction may have been missed, and no other thickness was tried."], "structure": {"cell": {"a": 4.111, "c": 15.045}, "sites": [["Ba", "4e", 0, 0, 0.3744], ["Zn", "2a", 0, 0, 0]], "relaxed_in": "r²SCAN+rVV10", "starting_structure": "a calculated one from the Materials Project", "slab": {"atoms": 12, "thickness_A": 15.9, "surface_cell": {"a": 4.11, "b": 8.06, "gamma": 104.8}}}, "values": {"surface_energy_J_per_m2": 0.65, "work_function_eV": 2.3, "tensile_surface_stress_averaged_over_directions_N_per_m": -0.1, "outer_atoms_move_out_from_slab_middle_A": {"Ba": -0.02}}, "ground_state": {"method": "r²SCAN+rVV10", "program": "dft", "energy_above_hull_meV_per_atom": 0, "magnetic_order": "none"}, "notes_on_the_results": {"notes": ["The cut breaks 12.5 Ba–Zn (3.47 Å) and 9.4 Ba–Ba (3.78 to 4.11 Å) bonds per nm², for the two new faces together.", "Another cut of this face gives 0.62 J/m²."]}, "run_times": {"this_property": ["The learned potential PET-OMat, first guess at the structure, which DFT may not use (3 atoms): 7 s on 4 vCPUs (Intel Xeon).", "The learned potential PET-OMat, screening and relaxations of candidate slabs, 3 runs (at most 96 atoms): from 15 s (1 face) to 65 s (13 faces) on 16 vCPUs, summing to 1.7 min.", "r²SCAN+rVV10 relaxation in a fixed cell (6 atoms, 81 k-points, cell with vacuum, 3 steps): 22 s on 4 vCPUs (AMD EPYC).", "r²SCAN+rVV10 relaxation in a fixed cell, 3 runs (cell with vacuum): from 24 s (12 atoms, 36 k-points, 4 steps) to 83 s (24 atoms, 27 k-points, 8 steps) on 16 vCPUs (AMD EPYC), summing to 2.3 min.", "r²SCAN+rVV10 single point, 4 runs: from 20 s (6 atoms, 196 k-points, cell with vacuum) to 67 s (3 atoms, 1,764 k-points) on 4 vCPUs (AMD EPYC), summing to 3.1 min.", "r²SCAN+rVV10 single point, 4 runs: from 18 s (12 atoms, 98 k-points, cell with vacuum) to 59 s (24 atoms, 56 k-points, cell with vacuum) on 16 vCPUs (AMD EPYC), summing to 2.0 min.", "Together these used 1.9 vCPU-hours.", "These runs were for 4 cuts of its faces together."]}}